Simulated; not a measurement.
{"formula": "Sr4V2O9", "space_group": "P-3c1", "property": "Seebeck coefficient against doping and temperature", "of": {"carriers": "holes"}, "method": {"name": "Boltzmann equation at a constant relaxation time, on HSE06's bands with spin–orbit coupling, as our own script fitted them to its levels and r²SCAN's", "program": "The DFT code and BoltzTraP2 26.3.1", "known_error": "In our only tests with gaps over 1 eV in r²SCAN, on three oxides and TiCoSb, whose gaps reach 2.2 eV, it fell short of all 14 measured coefficients, typically by a third. Our checks add no k-points between the lines that a note describes, so a value can occasionally be off by several times what they show, above all where many bands cross near an edge, as in a supercell."}, "notes": ["Each mass is that of one parabolic band with as many holes and the same conductivity or Seebeck coefficient.", "The values without an axis are for grains of all orientations side by side.", "While one sign of carrier conducts, the coefficient depends on how the relaxation time changes with energy, and not on its length. The second set of values has scattering in proportion to the density of states, which in doped crystals missed measurements by more, nearly always falling short, and sometimes had the wrong sign.", "Doping only moves the Fermi level in the static crystal's bands, which is crude at 10²¹ per cm³. Phonon drag and polarons are left out, and whether the crystal can be so doped or so heated isn't calculated.", "The remaining notes are on the crystal's structure and ground state.", "In our tests on thirteen oxides of pentavalent V, the gap in r²SCAN was from 13% narrower than the measured one to 30% wider, and more often wider."], "caution": "Some of these results are doubtful; see the notes after them.", "values": {"net_doping_per_cm3": [1e+18, 1e+19, 1e+20, 1e+21], "seebeck_coefficient_microvolt_per_K": {"300 K": [837, 639, 440, 237], "600 K": [863, 664, 466, 265], "900 K": [877, 679, 480, 280]}, "seebeck_coefficient_with_scattering_by_density_of_states_microvolt_per_K": {"300 K": [887, 688, 490, 288], "600 K": [883, 685, 486, 283], "900 K": [882, 684, 485, 283]}, "seebeck_coefficient_by_axis_microvolt_per_K": {"a": {"300 K": [840, 642, 443, 240], "600 K": [863, 665, 466, 265], "900 K": [874, 676, 477, 276]}, "c": {"300 K": [764, 566, 367, 161], "600 K": [854, 656, 458, 267], "900 K": [964, 765, 568, 377]}}, "conductivity_over_relaxation_time_1e18_per_ohm_m_s": {"300 K": [0.0012, 0.012, 0.12, 1.2], "600 K": [0.0011, 0.011, 0.1, 1.0], "900 K": [0.00093, 0.0093, 0.093, 0.92]}, "conductivity_over_relaxation_time_by_axis_1e18_per_ohm_m_s": {"a": {"300 K": [0.0018, 0.018, 0.18, 1.8], "600 K": [0.0015, 0.015, 0.15, 1.5], "900 K": [0.0014, 0.014, 0.14, 1.3]}, "c": {"300 K": [0.00015, 0.0015, 0.015, 0.13], "600 K": [8.3e-05, 0.00083, 0.0082, 0.076], "900 K": [9e-05, 0.0009, 0.009, 0.09]}}, "fermi_level_below_the_valence_band_top_eV": {"300 K": [-0.21, -0.15, -0.09, -0.03], "600 K": [-0.44, -0.32, -0.2, -0.08], "900 K": [-0.69, -0.51, -0.33, -0.14]}, "conductivity_mass_in_electron_masses": {"300 K": [23, 23, 23, 23], "600 K": [27, 27, 27, 27], "900 K": [30, 30, 30, 31]}, "seebeck_mass_in_electron_masses": {"300 K": [14, 14, 14, 13], "600 K": [8.7, 8.7, 8.7, 8.3], "900 K": [6.5, 6.5, 6.5, 6.2]}, "highest_power_factor_over_relaxation_time_1e10_W_per_m_K2_s": {"300 K": 6.8, "600 K": 7.2, "900 K": 7.2}, "doping_at_that_power_factor_per_cm3": {"300 K": 1e+21, "600 K": 1e+21, "900 K": 1e+21}, "seebeck_coefficient_at_that_power_factor_microvolt_per_K": {"300 K": 237, "600 K": 265, "900 K": 280}, "gap_of_these_bands_eV": 3.5}, "structure": {"cell": {"a": 5.773, "c": 14.731}, "sites": [["Sr", "4d", "1/3", "2/3", 0.035], ["Sr", "4d", "1/3", "2/3", 0.2995], ["V", "4c", 0, 0, 0.1499], ["O", "6f", 0.243, 0, 0.25], ["O", "12g", 0.0472, 0.2957, 0.9062]], "relaxed_in": "r²SCAN", "starting_structure": "a guess, made by putting other elements into a known structure and scaling its cell"}, "ground_state": {"method": "r²SCAN", "program": "dft", "energy_above_hull_meV_per_atom": 233, "magnetic_order": "none"}, "notes_on_the_results": {"notes": ["The holes are so heavy that they may hop rather than move in bands, which the calculation assumes.", "The bands are r²SCAN's, corrected by a fit to HSE06's own levels at 19 k-points. Near the edges the fit misses a point that is left out of it by about 4 meV, on average.", "The bands have a gap of 3.50 eV, against a gap of 2.24 eV in r²SCAN with spin–orbit coupling.", "The sums count the calculated bands' states within 1.2 eV of the band edges, with BoltzTraP2's limit on the Fermi function's argument (fd._FD_XMAX) set to 60. For the second set, our script finds the mean squared velocity at each energy in bins of 0.005 meV, on up to eight randomly shifted k-meshes.", "BoltzTraP2 interpolated the bands from 255 k-points that symmetry leaves distinct, and misses further points near the edges by about 1 meV. The crystal's lattice planes lie up to 14.7 Å apart, so each k-point near a band edge was put on a line of 16 across the zone, at right angles to those planes. As a check, the sums were repeated with lines of half as many, and with a Fourier series that is smoother from one line to the next, each time with other random shifts. That changes the given tables of Seebeck coefficients and conductivities by 4% or less, with a coefficient's size taken as at least 86 μV/K and at most 500.", "The highest power factor is sought among the dopings of 10¹⁷ to 10²¹ per cm³ that give the coefficient the carriers' own sign, and leave the Fermi level within 0.5 eV of the gap. At 300, 600 and 900 K it is still rising at one of those limits."]}, "run_times": {"this_property": ["r²SCAN+SOC single point with band energies, 3 runs (30 atoms, 36 k-points): from 14 s (bands at 3 k-points) to 59 s (bands at 40 k-points) on 16 vCPUs (AMD EPYC), summing to 1.8 min.", "Gaussian-process model of a hybrid's correction to the bands, 3 runs: 1 to 2 s each on 4 vCPUs (AMD EPYC), summing to 4 s.", "HSE06+SOC single point with band energies, 2 runs (30 atoms, 9 k-points, bands at 8 k-points, light settings): 2.2 min each on 32 vCPUs (AMD EPYC).", "r²SCAN+SOC single point with band energies, 4 runs (30 atoms, 36 k-points): from 61 s (bands at 61 k-points) to 2.5 min (bands at 60 k-points) on 16 vCPUs (Intel Xeon), summing to 7.0 min.", "BoltzTraP2, band interpolation and Boltzmann transport, 3 runs (30 atoms, 28 bands): from 14 s (131 irreducible k-points) to 25 s (255 irreducible k-points) on 4 vCPUs (AMD EPYC), summing to 58 s.", "Together these used 4.7 vCPU-hours."]}}